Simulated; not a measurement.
{"formula": "Sr2Zn2O2TeS", "space_group": "P3m1", "property": "Seebeck coefficient against doping and temperature", "of": {"carriers": "holes"}, "method": {"name": "Boltzmann equation at a constant relaxation time, on HSE06's bands with spin–orbit coupling, as our own script fitted them to its levels and r²SCAN's", "program": "The DFT code and BoltzTraP2 26.3.1", "known_error": "In our tests on 16 doped crystals with gaps under 1 eV in r²SCAN, it missed 66 measured coefficients by 20 μV/K in the median, and nine in ten by under 70. Our checks add no k-points between the lines that a note describes, so a value can occasionally be off by several times what they show, above all where many bands cross near an edge, as in a supercell."}, "notes": ["Each mass is that of one parabolic band with as many holes and the same conductivity or Seebeck coefficient.", "While one sign of carrier conducts, the coefficient depends on how the relaxation time changes with energy, and not on its length. The second set of values has scattering in proportion to the density of states, which in doped crystals missed measurements by more, nearly always falling short, and sometimes had the wrong sign.", "The highest power factor is sought among the dopings of 10¹⁷ to 10²¹ per cm³ that give the coefficient the carriers' own sign, and leave the Fermi level within 0.5 eV of the gap.", "Doping only moves the Fermi level in the static crystal's bands, which is crude at 10²¹ per cm³. Phonon drag and polarons are left out, and whether the crystal can be so doped or so heated isn't calculated.", "The remaining notes are on the crystal's structure and ground state.", "The gap of an oxide of Zn, Cd, In or tetravalent Sn in r²SCAN is often half the real one.", "With spin–orbit coupling a gap in r²SCAN is usually too narrow, so it needn't be nearer the real one than the gap without."], "caution": "Some of these results are doubtful; see the notes after them.", "structure": {"cell": {"a": 4.063, "c": 11.906}, "sites": [["Sr", "1a", 0, 0, 0], ["Sr", "1b", "1/3", "2/3", 0.4688], ["Zn", "1c", "2/3", "1/3", 0.2556], ["Zn", "1c", "2/3", "1/3", 0.7865], ["O", "1c", "2/3", "1/3", 0.4139], ["O", "1c", "2/3", "1/3", 0.9453], ["Te", "1a", 0, 0, 0.6895], ["S", "1b", "1/3", "2/3", 0.1912]], "relaxed_in": "r²SCAN", "starting_structure": "a calculated one from the Open Quantum Materials Database"}, "values": {"net_doping_per_cm3": [1e+18, 1e+19, 1e+20, 1e+21], "seebeck_coefficient_microvolt_per_K": {"300 K": [420, 222, 50, null], "600 K": [480, 282, 95, null], "900 K": [519, 321, 132, null]}, "seebeck_coefficient_with_scattering_by_density_of_states_microvolt_per_K": {"300 K": [411, 212, 33, null], "600 K": [462, 264, 70, null], "900 K": [494, 296, 100, null]}, "seebeck_coefficient_by_axis_microvolt_per_K": {"a": {"300 K": [420, 222, 50, null], "600 K": [480, 282, 95, null], "900 K": [519, 321, 132, null]}, "c": {"300 K": [null, null, null, null], "600 K": [null, null, null, null], "900 K": [null, null, null, null]}}, "conductivity_over_relaxation_time_1e18_per_ohm_m_s": {"300 K": [0.086, 0.85, 6.9, null], "600 K": [0.076, 0.74, 6.3, null], "900 K": [0.066, 0.65, 5.7, null]}, "conductivity_over_relaxation_time_by_axis_1e18_per_ohm_m_s": {"a": {"300 K": [0.13, 1.3, 10, null], "600 K": [0.11, 1.1, 9.4, null], "900 K": [0.1, 0.98, 8.5, null]}, "c": {"300 K": [null, null, null, null], "600 K": [null, null, null, null], "900 K": [null, null, null, null]}}, "undoped_seebeck_coefficient_microvolt_per_K": {"600 K": -95, "900 K": -99}, "undoped_seebeck_coefficient_with_scattering_by_density_of_states_microvolt_per_K": {"600 K": -498, "900 K": -314}, "undoped_seebeck_coefficient_by_axis_microvolt_per_K": {"a": {"600 K": -14, "900 K": -54}, "c": {"600 K": -1220, "900 K": -847}}, "undoped_conductivity_over_relaxation_time_1e18_per_ohm_m_s": {"600 K": 1.3e-05, "900 K": 0.0014}, "undoped_conductivity_over_relaxation_time_by_axis_1e18_per_ohm_m_s": {"a": {"600 K": 1.8e-05, "900 K": 0.002}, "c": {"600 K": 2.6e-06, "900 K": 0.00024}}, "undoped_carriers_of_each_sign_per_cm3": {"600 K": 78000000000000.0, "900 K": 9200000000000000.0}, "fermi_level_below_the_valence_band_top_eV": {"300 K": [-0.07, -0.01, 0.12, null], "600 K": [-0.19, -0.07, 0.11, null], "900 K": [-0.32, -0.14, 0.09, null]}, "conductivity_mass_in_electron_masses": {"300 K": [0.33, 0.33, 0.41, null], "600 K": [0.37, 0.38, 0.45, null], "900 K": [0.42, 0.43, 0.5, null]}, "seebeck_mass_in_electron_masses": {"300 K": [0.56, 0.54, 0.36, null], "600 K": [0.45, 0.44, 0.37, null], "900 K": [0.41, 0.4, 0.37, null]}, "highest_power_factor_over_relaxation_time_1e10_W_per_m_K2_s": {"300 K": 4.5, "600 K": 7.8, "900 K": 11}, "doping_at_that_power_factor_per_cm3": {"300 K": 2e+19, "600 K": 4e+19, "900 K": 6e+19}, "seebeck_coefficient_at_that_power_factor_microvolt_per_K": {"300 K": 173, "600 K": 175, "900 K": 176}, "gap_of_these_bands_eV": 1.3}, "ground_state": {"method": "r²SCAN", "program": "dft", "energy_above_hull_meV_per_atom": 26, "magnetic_order": "none"}, "notes_on_the_results": {"notes": ["The bands are r²SCAN's, corrected by a fit to HSE06's own levels at 38 k-points. Near the edges the fit misses a point that is left out of it by about 1 meV, on average.", "The bands have a gap of 1.30 eV, against a gap of 0.86 eV in r²SCAN with spin–orbit coupling.", "Within 0.3 eV of their top, the valence bands have maxima at Γ (one valley).", "The sums count the calculated bands' states within 1.2 eV of the band edges, with BoltzTraP2's limit on the Fermi function's argument (fd._FD_XMAX) set to 60. For the second set, our script finds the mean squared velocity at each energy in bins of 0.005 meV, on up to eight randomly shifted k-meshes.", "BoltzTraP2 interpolated the bands from 69 k-points that symmetry leaves distinct, and misses further points near the edges by about 1 meV. The crystal's lattice planes lie up to 11.9 Å apart, so each k-point near a band edge was put on a line of 12 across the zone, at right angles to those planes. As a check, the sums were repeated with lines of half as many, and with a Fourier series that is smoother from one line to the next, each time with other random shifts. That changes the given tables of Seebeck coefficients and conductivities by 1% or less, with a coefficient's size taken as at least 86 μV/K and at most 500. Any that it changes by over 5%, or doesn't give, is null, as is an axis's coefficient wherever its conductivity is. So is any mass or power factor that rests on one, or itself changes by over 10%, or whose best doping isn't settled. The values along an axis are null wherever it conducts under 2% as well as the best, since the fit's errors of a few meV can exceed the bands' own dispersion along it.", "The undoped values hang on the gap, and the coefficient above all on the assumption that electrons and holes have the same relaxation time. At 600 and 900 K they hold only for a perfect crystal, since a real one's defects can outnumber so few carriers. At 300 K so few carriers cross the gap that they aren't given.", "A Seebeck coefficient is also null where the Fermi level would lie over 0.5 eV beyond the gap, which wasn't calculated.", "The values without an axis are for grains of all orientations side by side. It can conduct under 5% as well along c as it does at best, so the coefficient there is of little use, and a few carriers of the other sign can set it."]}, "run_times": {"this_property": ["r²SCAN+SOC single point with band energies, 3 runs (8 atoms, 72 k-points): from 8 s (bands at 15 k-points) to 12 s (bands at 28 k-points) on 16 vCPUs (AMD EPYC), summing to 32 s.", "r²SCAN+SOC single point with band energies (8 atoms, 72 k-points, bands at 7 k-points): 21 s on 4 vCPUs (Intel Xeon).", "Gaussian-process model of a hybrid's correction to the bands, 3 runs: 1 s each on 4 vCPUs (Intel Xeon), summing to 3 s.", "HSE06+SOC single point with band energies, 2 runs (8 atoms, 36 k-points, light settings): 1.8 min (bands at 12 k-points) and 2.1 min (bands at 19 k-points) on 16 vCPUs (AMD EPYC).", "r²SCAN+SOC single point with band energies (8 atoms, 72 k-points, bands at 21 k-points): 36 s on 16 vCPUs (Intel Xeon).", "BoltzTraP2, band interpolation and Boltzmann transport, 3 runs (8 atoms, 6 bands): from 9 s (57 irreducible k-points) to 12 s (69 irreducible k-points) on 4 vCPUs (AMD EPYC), summing to 32 s.", "BoltzTraP2, band interpolation and search for valleys (8 atoms, 6 bands, 54 irreducible k-points): 3 s on 4 vCPUs (AMD EPYC).", "Together these used 84 vCPU-minutes."]}}